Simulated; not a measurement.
{"formula": "Ba2CoTiO6", "space_group": "C2/m", "property": "refractive index and optical absorption", "method": {"name": "r²SCAN+U by independent particles, moved to HSE06's gap, without excitons, local fields, phonons or spin–orbit coupling", "program": "dft", "known_error": "We have no test on magnets, and in our tests on 54 other crystals with direct gaps over 1.2 eV, it missed the refractive index measured below the gap by 3% on average."}, "notes": ["The onsets share the error of HSE06's gap. In our tests on 44 magnetic insulators of 3d metals, HSE06 missed the measured gap, mostly an edge of absorption, by 0.7 eV on average, and was usually too wide.", "The remaining notes are on the crystal's structure and ground state.", "In our tests on oxides, the gap in r²SCAN with a U missed measured ones by 0.5 eV on average, and was about as often too wide as too narrow.", "r²SCAN+U can choose the wrong magnetic order, or give one to a crystal that really has none.", "With a U, an order of the d orbitals can distort a crystal far more than it really does."], "caution": "Some of these results are doubtful; see the notes after them.", "structure": {"cell": {"a": 9.868, "b": 5.779, "c": 9.997, "beta": 110.73}, "sites": [["Ba", "4i", 0.1274, 0, 0.388], ["Ba", "4i", 0.2883, 0, 0.8565], ["Co", "2a", 0, 0, 0], ["Co", "2d", 0, 0.5, 0.5], ["Ti", "4i", 0.4051, 0, 0.2187], ["O", "4i", 0.1973, 0, 0.1265], ["O", "4i", 0.3956, 0, 0.6243], ["O", "8j", 0.0517, 0.2566, 0.8782], ["O", "8j", 0.1168, 0.2795, 0.6207]], "relaxed_in": "r²SCAN+U (U = 2.3 eV on Co and 1.4 eV on Ti)", "starting_structure": "a calculated one from the Alexandria database"}, "values": {"refractive_index_at_long_wavelengths": 2.34, "electronic_permittivity": 5.49, "refractive_index_at_589_nm": 2.82, "refractive_index_at_589_nm_by_polarisation": {"at 21° from b": 2.51, "at 29° from a": 2.55, "at 43° from c": 3.33}, "birefringence_at_long_wavelengths": 0.187, "birefringence_at_589_nm": 0.816, "abbe_number": null, "onset_of_direct_absorption_at_1_per_μm_eV": 2.08, "onset_above_band_gap_eV": 0.05, "onset_of_direct_absorption_at_10_per_μm_eV": 2.41, "direct_absorption_at_589_nm_per_μm": 1.9, "efficiency_of_an_ideal_solar_cell_0.5_μm_thick_by_direct_absorption_percent": 20.6}, "ground_state": {"method": "r²SCAN+U", "program": "dft", "energy_above_hull_meV_per_atom": 38, "magnetic_order": "antiferromagnetic", "kind_of_order_is_decided_in_this_method": false}, "notes_on_the_results": {"notes": ["Every transition is moved up by 1.15 eV, which makes the least direct gap 2.05 eV, as in HSE06. That is also its band gap, to within 0.02 eV.", "The transition across r²SCAN+U's least direct gap is forbidden or nearly so: its Kane energy 2|p|²/m is under 0.01 eV. No transition at that point up to 3.0 eV higher has a mean Kane energy of 1 eV.", "Some polarisation reaches 1 per μm at 2.06 eV, and at 2.28 eV all of them do, a spread of 0.21 eV. The first polarisation lies at 47° from c and the last at 35° from a, 90° apart.", "Up to 9 eV, the mean ε₂, smoothed by 0.1 eV, has peaks of 2.6 at 2.6 eV, 3.6 at 3.3 eV, 5.2 at 6.1 eV and 4.1 at 7.9 eV.", "Light of 589 nm lies above the direct gap, so the index there is the real part of a complex one, which we haven't tested and which can change fast with the wavelength. The mean index rises by 0.0898 from 656 to 486 nm, for an Abbe number of 20.3, which doesn't count, since the crystal absorbs at or near those wavelengths.", "Sunlight (AM1.5G) offers 13.9 mA/cm² above the band gap of 2.03 eV, of which a film 500 nm thick on a mirror, with no reflection at its front, absorbs 12.9. With only the radiative loss of a perfect absorber with that gap, a film's efficiency would be 20.6%. That is as uncertain as the absorption near the edge.", "The shift exceeds the gap that it corrects, so the strength of the absorption near the edge is uncertain. Where that absorption is strong, the index is uncertain too, even at long wavelengths. In a magnet one shift for all transitions is crude, and those within an ion's own shell, which colour many such crystals, are missing.", "The remaining notes are on the crystal's structure and ground state.", "The crystal's relaxation began in space group R-3m with 20 atoms in the primitive cell, and didn't keep that symmetry."]}, "run_times": {"this_property": ["HSE06 single point with band energies (40 atoms, 18 k-points, bands at 6 k-points, spin-polarised): 2.1 min on 32 vCPUs (AMD EPYC).", "r²SCAN+U single point with independent-particle optics (40 atoms, 80 k-points, 20-point k-mesh for the optics, 366 bands, k·p interpolation between the k-points, spin-polarised): 3.5 min on 16 vCPUs (AMD EPYC).", "r²SCAN+U single point with independent-particle optics (40 atoms, 80 k-points, 1 k-point for the optics, 131 empty bands, spin-polarised): 6.0 min on 16 vCPUs (AMD EPYC).", "Together these used 3.6 vCPU-hours."]}}